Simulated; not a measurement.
{"formula": "CaTa4O11", "space_group": "P6_322", "property": "the gap and the moments in a hybrid functional", "method": {"name": "a hybrid functional, starting from the crystal as relaxed in r²SCAN", "program": "dft", "settings": {"hybrid": "r2SCANh"}, "run_in": "r²SCANh", "as_run": ["The DFT code calculated the crystal as relaxed in r²SCAN, with no atom moved, in r²SCANh, which has 10% exact exchange at every range, with the rest of exchange and correlation from r²SCAN."], "in_general": "Bands and any moments are made self-consistent in the hybrid from the ground state's magnetic order, with atoms held and without spin–orbit coupling. The less a crystal screens, the more exact exchange it needs. In our tests against 125 nonmagnetic solids' measured gaps, HSE06 was mostly nearer where PBE0 gave under 5 eV, which averaged 0.5 too wide. PBE0 was nearer above. Beyond 6.5 eV both fell short. The DFT code gives the levels and the moments, and our own scripts find the band edges among them."}, "notes": ["The DFT code calculated the crystal as relaxed in r²SCAN, with no atom moved, in r²SCANh, which has 10% exact exchange at every range, with the rest of exchange and correlation from r²SCAN."], "structure": {"cell": {"a": 6.222, "c": 12.287}, "sites": [["Ca", "2c", "1/3", "2/3", 0.25], ["Ta", "2d", "1/3", "2/3", 0.75], ["Ta", "6g", 0.6414, 0, 0], ["O", "4f", "1/3", "2/3", 0.034], ["O", "6g", 0.2457, 0, 0], ["O", "12i", 0.0545, 0.4343, 0.6557]], "relaxed_in": "r²SCAN", "starting_structure": "a measured one from the Crystallography Open Database"}, "values": {"band_gap_by_r²SCANh_in_eV": 4.92}, "notes_on_the_results": {"notes": ["Band gap (r²SCANh): 4.92 eV, indirect, from A to a point near k = (0.32, 0.32, 0.2). The least direct gap is 4.99 eV, at a point near k = (0, 0, 0.25). r²SCAN's own gap is 4.09 eV, and its least direct gap is 4.15 eV. Here k is in the reciprocal axes of the conventional cell."]}, "run_times": {"this_calculation": ["r²SCANh single point with band energies (32 atoms, 18 k-points, bands at 4 k-points): 47 s on 16 vCPUs (AMD EPYC)."]}}